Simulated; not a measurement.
{"formula": "K5AuF8", "space_group": "I-4", "property": "relaxed structure and formation energy", "method": {"name": "r²SCAN", "program": "dft", "known_error": "On oxides and halides in our tests, it missed measured formation enthalpies by 0.07 eV per atom and volumes by 1% on average. Its competing phases and elements may have used any of our builds. Put on one zero, their energies agreed within 0.13 meV per atom in nine of ten, but about one magnetic run in fifty ended in another state."}, "notes": ["A learned potential took the relaxation's first steps, and DFT finished it. No distortion of lower symmetry was looked for, except any that an order of spins or orbitals brings, so the crystal may be unstable against one.", "The values with spin–orbit coupling rest on a further run, with no atom moved. All the others leave it out.", "The hull is built from a list of measured and predicted phases of these elements, in the same method. Most of those were relaxed by a learned potential and then loosely by DFT, which in a few left the potential's cell as it was.", "In our tests the cohesive energies of 22 transition metals missed by 0.4 eV per atom on average, and a compound carries its elements' errors in proportion.", "A label such as K1 counts that element's sites, in the structure's order.", "The formation energy is relative to bcc K, fcc Au and F₂ molecules.", "Our list of phases has no other structure of this formula, so none was compared.", "In our tests on compounds of Rh, Ir, Pd, Pt or Au with oxygen or a halogen, the gap in r²SCAN was typically 30 to 50% narrower than HSE06's, which may itself be too wide."], "values": {"formation_energy_eV_per_atom": -2.465, "energy_above_hull_meV_per_atom": 51, "cohesive_energy_eV_per_atom": 3.52, "band_gap_eV": 2.19, "gap_is_direct": false, "least_direct_gap_eV": 2.23, "density_g_per_cm3": 3.69, "volume_Å3_per_atom": 17.48, "magnetic_order": "none", "formation_energy_with_spin_orbit_eV_per_atom": -2.473, "band_gap_with_spin_orbit_eV": 2.23, "least_direct_gap_with_spin_orbit_eV": 2.27, "dimensions_of_bonding": 3, "is_polar": false, "nearest_neighbours_Å": {"Au–F": 1.94, "K–F": 2.56}, "neighbours": {"K1": "8 F (4 at 2.63 and 4 at 2.90 Å)", "K2": "7 F at 2.56 to 3.01 Å", "Au": "4 F at 1.94 Å [AuF₄ square]", "F1": "1 Au at 1.94 Å and 4 K (1 at 2.77, 2 at 2.90 and 1 at 3.01 Å)", "F2": "5 K at 2.56 to 2.63 Å"}, "shortest_distances_of_other_pairs_Å": {"K–K": 3.4, "K–Au": 3.57}, "lowest_mixture_of_other_formulas": [{"formula": "KF", "space_group": "Fm-3m", "share_of_atoms": 0.571, "formation_energy_eV_per_atom": -2.929, "structure_is_from": "the Materials Project"}, {"formula": "KAuF4", "space_group": "I4/mcm", "share_of_atoms": 0.429, "formation_energy_eV_per_atom": -1.965, "structure_is_from": "the Materials Project"}], "energy_above_that_mixture_meV_per_atom": 51}, "structure": {"cell": {"a": 7.687, "c": 8.282}, "sites": [["K", "2a", 0, 0, 0], ["K", "8g", 0.1332, 0.2822, 0.6096], ["Au", "2c", 0, 0.5, 0.25], ["F", "8g", 0.0288, 0.249, 0.2611], ["F", "8g", 0.109, 0.3133, 0.9211]], "relaxed_in": "r²SCAN", "before_relaxation": {"source": "a calculated one from the Alexandria database", "space_group": "I-4", "cell": {"a": 7.828, "c": 8.573}, "sites": [["K", "2a", 0, 0, 0], ["K", "8g", 0.1336, 0.2842, 0.6115], ["Au", "2c", 0, 0.5, 0.25], ["F", "8g", 0.0278, 0.249, 0.2617], ["F", "8g", 0.1097, 0.3124, 0.919]]}}, "notes_on_the_results": {"notes": ["No moments survive from a start with parallel spins.", "The band gap is indirect, from a point near k = (0.61, 0.06, 0.33) to the zone-boundary point k = (0, 0, 1). The least direct gap lies at a point near k = (0.06, 0.06, 0.67). Here k is in the reciprocal axes of the conventional cell."]}, "run_times": {"relaxation_and_ground_state": ["The learned potential PET-MAD, first guess at the structure, which DFT may not use (14 atoms): 8 s on 4 vCPUs (AMD EPYC).", "r²SCAN single point, 3 runs (14 atoms): from 7 s (3×3×3 k-mesh) to 32 s (192 k-points) on 4 vCPUs (Intel Xeon), summing to 64 s.", "r²SCAN relaxation (14 atoms, 45 k-points, 5 steps): 21 s on 4 vCPUs (Intel Xeon).", "r²SCAN single point with band energies, 2 runs (14 atoms, 45 k-points): 18 s (bands at 42 k-points) and 26 s (bands at 34 k-points) on 4 vCPUs (Intel Xeon).", "r²SCAN+SOC single point with band energies (14 atoms, 3×3×3 k-mesh, bands at 12 k-points): 11 s on 16 vCPUs (Intel Xeon).", "Together these used 12 vCPU-minutes."]}}